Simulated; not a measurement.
{"formula": "SrCu2GaF8", "space_group": "P-1", "property": "plasma frequency and Fermi velocity", "method": {"name": "r²SCAN+U (U = 3 eV on Cu)", "program": "The DFT code and BoltzTraP2 26.3.1", "known_error": "In our tests on 28 metals, its plasma frequencies missed the measured ones by 13% in the median and were mostly too high, most of all in the magnets Fe and FeSn, at 1.7 and 2.6 times the measured."}, "notes": ["BoltzTraP2 interpolated the bands from 1804 irreducible k-points. The sums over the Fermi surface are at 300 K, without spin–orbit coupling. The plasma frequency is Drude's, unscreened. All electrons are taken to have one mean free path λ, which isn't calculated. Correlations that make electrons heavier are left out.", "These figures depend on the U, and this method can leave a real Mott insulator metallic.", "These are the figures of the magnetic order that is given, and can change much with that order.", "The remaining notes are on the crystal's structure and ground state.", "r²SCAN+U can choose the wrong magnetic order, or give one to a crystal that really has none."], "caution": "The crystal's structure or ground state is in some doubt; see the notes after the results.", "values": {"plasma_frequency_eV": 0.71, "rms_fermi_velocity_1e5_m_per_s": 0.73, "resistivity_times_mean_free_path_1e-16_ohm_m2": 74.9, "lowest_plasma_frequency_eV": 0.24, "highest_plasma_frequency_eV": 0.95, "resistivity_times_mean_free_path_along_best_axis_1e-16_ohm_m2": 45.2, "resistivity_times_mean_free_path_along_worst_axis_1e-16_ohm_m2": 495, "spin_polarisation_of_current_percent": -100}, "structure": {"cell": {"a": 4.659, "b": 5.006, "c": 6.959, "alpha": 81.23, "beta": 86.11, "gamma": 86.48}, "sites": [["Sr", "1a", 0, 0, 0], ["Cu", "2i", 0.4676, 0.4765, 0.2556], ["Ga", "1b", 0, 0, 0.5], ["F", "2i", 0.156, 0.7718, 0.7187], ["F", "2i", 0.1801, 0.793, 0.3137], ["F", "2i", 0.3052, 0.2348, 0.4781], ["F", "2i", 0.4008, 0.28, 0.9752]], "relaxed_in": "r²SCAN+U (U = 3 eV on Cu)", "starting_structure": "a calculated one from the Alexandria database"}, "ground_state": {"method": "r²SCAN+U", "program": "dft", "energy_above_hull_meV_per_atom": 111, "magnetic_order": "ferromagnetic", "kind_of_order_is_decided_in_this_method": false}, "notes_on_the_results": {"notes": ["The plasma frequency is 0.95 eV at 20° from [1−1−1], 0.76 at 9° from [01−1] and 0.24 at 20° from [110], with a root mean square of 0.71.", "The resistivity times λ is 45.2 × 10⁻¹⁶ Ω m² at 21° from [1−1−1], 62.8 at 7° from [01−1] and 495 at 20° from [110], with a harmonic mean of 74.9.", "The mean plasma frequency is 0.00 eV for the majority spin and 0.71 eV for the minority spin, which add in squares. In these sums the two spins have 0.00 and 0.49 states per eV and atom. With one relaxation time, the current's spin polarisation is 100%, in favour of the minority spin.", "The remaining notes are on the crystal's structure and ground state.", "The lowest calculated mixture of competing phases rests on the fitted energy of Cu, with which that metal's compounds are usually off by 0.1 eV for each of its atoms, and seldom by over 0.3. Alloys and other metal-rich compounds of Cu are left out in r²SCAN+U, and one of them might lower the mixture.", "The magnetic order is undecided, since the lowest states are too close to rank with confidence.", "The ground state's Fermi level lies about 0.2 eV above a gap of about 1.9 eV, with 1 electron between them for every 12 atoms, and about 0.2 eV below a gap of about 1.5 eV, with 1 hole between them for every 12 atoms.", "The crystal comes out as a metal with its U, which suits insulators: a U favours moments, and an order of charges or orbitals that would open a gap can be missed."]}, "run_times": {"this_property": ["r²SCAN+U single point with band energies, 8 runs (12 atoms, 720 k-points, spin-polarised): from 44 s (bands at 320 k-points) to 65 s (bands at 601 k-points) on 16 vCPUs (AMD EPYC), summing to 7.0 min.", "BoltzTraP2, band interpolation and Boltzmann transport, 3 runs (12 atoms, 2 bands): from 2 s (674 irreducible k-points) to 10 s (1,804 irreducible k-points) on 4 vCPUs (AMD EPYC), summing to 15 s.", "Together these used 1.9 vCPU-hours."]}}